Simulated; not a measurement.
{"title": "SiH₄(g) + Cl* → H* + SiH₃Cl(g), at a surface Ge atom on Cl-covered Ge(001)-2×1", "sort": "exchange with a surface group", "process": "epitaxy on Ge from the vapour, or its doping, pretreatment or contamination", "equation": "SiH₄(g) + Cl* → H* + SiH₃Cl(g)", "surface": "Cl-covered Ge(001)-2×1: rows of dimers, eight to a cell. Each dangling bond bears Cl. The site is a surface Ge atom. In the equation, * marks a group on the surface.", "molecules": ["silane"], "series": [{"series": "exchange with a surface group, as the crystal changes (reaction: SiH₄(g) + Cl* → H* + SiH₃Cl(g); face: (001)-2×1; cover of the other sites: Cl)", "what_changes": "the crystal", "here": "Ge, at a surface Ge atom"}, {"series": "exchange with a surface group, as the reaction changes (crystal: Ge; face: (001)-2×1; cover of the other sites: Cl; at a surface Ge atom)", "what_changes": "the reaction", "here": "SiH₄(g) + Cl* → H* + SiH₃Cl(g)"}, {"series": "exchange with a surface group, as the face changes (reaction: SiH₄(g) + Cl* → H* + SiH₃Cl(g); crystal: Ge; cover of the other sites: Cl; at a surface Ge atom)", "what_changes": "the face", "here": "(001)-2×1"}, {"series": "exchange with a surface group, as the site's atoms change (reaction: SiH₄(g) + Cl* → H* + SiH₃Cl(g); crystal: Ge; face: (001)-2×1; cover of the other sites: Cl)", "what_changes": "the site's atoms", "here": "at a surface Ge atom"}], "method": {"slab": "The slab has 7 atomic layers, and was built at the bulk's r²SCAN+rVV10 lattice constants. Its lowest two layers are held, as is the underside's ending of H. The top's reconstruction and cover were chosen, and weren't tested against others. For this record DFT relaxed all but the 64 held atoms of the slab's 160 (Ge₁₁₂H₃₂Cl₁₆), in a periodic cell of 16.00 by 16.00 Å at 90° (2.56 nm²) that is 27.5 Å high.", "dft": "Plane-wave PAW DFT in our DFT code, with a cutoff of 510 eV (around which the plane waves fade out), the single k-point (0.25, 0.25), Gaussian smearing of 0.02 eV and a dipole correction. Each gas is one molecule in a box, at the same cutoff. Structures were converged on r²SCAN+rVV10's own forces, to 0.03 eV/Å unless a doubt says otherwise, by our optimiser, in which a learned potential only chooses the next point. Each energy is then a single point with a search for lower electronic states, magnetic ones included. The values in HSE06-D3(BJ), rev-vdW-DF2, RPBE and ωB97M-V are such single points on r²SCAN+rVV10's structures, and not those methods' own minima or saddles. RPBE has no dispersion term, so can put a state that dispersion binds, as it does a large adsorbed molecule, far too high.", "search": "Paths were searched with the potential PET-MAD (PET-MAD-S 1.6, learned from r²SCAN without spin), with D3(BJ) added. From 1 choice of reacting atoms it relaxed 112 poses with the bonds half made, tried to climb from 17 of them to saddles, and drove the bonds from 10 other starts, and found 9 paths, repeats included. 2 of the lowest paths were then tried in DFT. The record gives one that runs downhill from the gas if there is one, and otherwise the lowest, preferring those without side reactions. Each saddle has a negative curvature in DFT, and was followed down on both sides. A lower path, or another reaction altogether, may exist. Any barrier between the gas and the path's start wasn't searched for in DFT.", "clusters": "A value “on a cluster” is the slab's in ωB97M-V, plus the named method's less ωB97M-V's on H13ClGe4Si, which is cut from each structure around the reacting atoms, with H on its 9 cut bonds. A gas is its own cluster. Those runs are our DFT code's, all-electron and scalar-relativistic, with the functionals in x2c-TZVPPall with added diffuse functions, and with no counterpoise correction. CCSD(T) is on restricted Hartree–Fock orbitals, with a frozen core and frozen natural orbitals, in x2c-TZVPPall, and MP2 adds the step to x2c-QZVPPall with diffuse functions, without extrapolating. Whatever the cluster leaves out, such as most of a molecule's binding by dispersion, stays the hybrid's. As a test of the cut, the change from r²SCAN+rVV10 to ωB97M-V in the barrier differs by 0.06 eV between cluster and slab, or 5% of that value.", "zero_point_terms": "They are harmonic, from the vibrations of 10 atoms at and around the reacting bonds, with all the others held. Each is for r²SCAN+rVV10's own states, and needn't suit a method whose value is between others.", "warnings": "The optimiser's points go through the program's interface for dynamics, which can warn of a trajectory's energy whenever the search jumps to an unrelated structure. A real change of electronic state at a given structure shows against its single point, and is then listed as a doubt."}, "known_errors": ["This sort of step hasn't been checked against measurements. Where 17 of our saddles' energies from the gas were set against experiments, mostly for small molecules on silicon and metals, r²SCAN+rVV10 was off by 0.38 eV on average (70% of their mean size), and too low in 16. On the same structures the error was 0.30 eV (55%) in rev-vdW-DF2, 0.28 eV (51%) in RPBE.", "In 94 random steps of this kind, a second search with two to four times the tries found a path more than 0.1 eV lower, or one with no barrier, in 6, where barriers averaged 1.0 eV. Six slower ones hadn't ended, and neither search can find a mechanism that wasn't among its routes.", "On our structures, mostly of non-metals, VASP's single points repeated 133 of r²SCAN+rVV10's barriers to 0.008 eV on average (1% of their mean size), and 159 reaction energies to 0.012 eV (1%). A finer k-mesh moved such values by under 0.01 eV on average (under 1%), and by 0.17 eV at most.", "Energies are electronic ones, extrapolated to no smearing, with no zero-point, thermal or entropy terms and no spin–orbit coupling. They hold for this slab and coverage, and the slab's size wasn't varied for this case."], "reacting_bonds": {"site_and_mechanism": "the two bonds swap partners", "bonds_to_form": ["H162–Ge11", "Si161–Cl159"], "bonds_to_break": ["H162–Si161", "Ge11–Cl159"]}, "outcome": "One saddle was found on the path.", "values": [{"quantity": "barrier", "definition": "The energy of the saddle less that of the path's start.", "eV": {"r²SCAN+rVV10": 1.23, "CCSD(T) on a cluster": 1.36, "HSE06-D3(BJ)": 1.2, "rev-vdW-DF2": 1.15, "RPBE": 1.56, "ωB97M-V": 1.28}, "agreement": "The slab's 4 methods with dispersion span 0.13 eV, or 11% of r²SCAN+rVV10's value.", "zero_point_term_to_add_eV": {"r²SCAN+rVV10": -0.03}}, {"quantity": "saddle's energy from the gas", "definition": "The energy of the saddle less that of the reactants apart. It's negative where the saddle lies below the gas's level.", "eV": {"r²SCAN+rVV10": 1.11, "CCSD(T) on a cluster": 1.2, "HSE06-D3(BJ)": 1.03, "rev-vdW-DF2": 1.05, "RPBE": 1.88, "ωB97M-V": 1.11}, "agreement": "The slab's 4 methods with dispersion agree on the sign, and span 0.08 eV, or 7% of r²SCAN+rVV10's value. RPBE, without dispersion, has the same sign as r²SCAN+rVV10.", "zero_point_term_to_add_eV": {"r²SCAN+rVV10": 0.02}}, {"quantity": "reverse barrier", "definition": "The energy of the saddle less that of the path's end.", "eV": {"r²SCAN+rVV10": 1.49, "CCSD(T) on a cluster": 1.77, "HSE06-D3(BJ)": 1.45, "rev-vdW-DF2": 1.31, "RPBE": 1.43, "ωB97M-V": 1.68}, "agreement": "The slab's 4 methods with dispersion span 0.37 eV, or 25% of r²SCAN+rVV10's value.", "zero_point_term_to_add_eV": {"r²SCAN+rVV10": -0.04}}, {"quantity": "largest rise", "definition": "Each method's own largest rise from one state to a later one, between the reactants and the products, among the states that it calculated. In r²SCAN+rVV10 it's from the path's start to the saddle.", "eV": {"r²SCAN+rVV10": 1.23, "CCSD(T) on a cluster": 1.36, "HSE06-D3(BJ)": 1.2, "rev-vdW-DF2": 1.15, "RPBE": 1.88, "ωB97M-V": 1.28}, "agreement": "The slab's 4 methods with dispersion span 0.13 eV, or 11% of r²SCAN+rVV10's value.", "zero_point_term_to_add_eV": {"r²SCAN+rVV10": -0.03}}, {"quantity": "adsorption energy", "definition": "The energy of the path's start less that of the reactants apart. It's negative where the gas binds, before it reacts. Only places near the reacting sites were searched.", "eV": {"r²SCAN+rVV10": -0.12, "CCSD(T) on a cluster": -0.16, "HSE06-D3(BJ)": -0.17, "rev-vdW-DF2": -0.1, "RPBE": 0.32, "ωB97M-V": -0.17}, "agreement": "The slab's 4 methods with dispersion agree on the sign, and span 0.07 eV, or 58% of r²SCAN+rVV10's value. RPBE, without dispersion, has the opposite sign to r²SCAN+rVV10.", "zero_point_term_to_add_eV": {"r²SCAN+rVV10": 0.05}}, {"quantity": "reaction energy", "definition": "The energy of the products apart less that of the reactants apart. It's negative where the step releases energy. The surface after was relaxed from this path's end, and may not be in its lowest form.", "eV": {"r²SCAN+rVV10": -0.24, "CCSD(T) on a cluster": -0.31, "HSE06-D3(BJ)": -0.2, "rev-vdW-DF2": -0.17, "RPBE": -0.33, "ωB97M-V": -0.29}, "agreement": "The slab's 4 methods with dispersion agree on the sign, and span 0.12 eV, or 50% of r²SCAN+rVV10's value. RPBE, without dispersion, has the same sign as r²SCAN+rVV10.", "zero_point_term_to_add_eV": {"r²SCAN+rVV10": 0.03}}, {"quantity": "reaction energy before anything leaves", "definition": "The energy of the path's end less that of the reactants apart.", "eV": {"r²SCAN+rVV10": -0.38, "CCSD(T) on a cluster": -0.57, "HSE06-D3(BJ)": -0.42, "rev-vdW-DF2": -0.26, "RPBE": 0.46, "ωB97M-V": -0.57}, "agreement": "The slab's 4 methods with dispersion agree on the sign, and span 0.31 eV, or 82% of r²SCAN+rVV10's value. RPBE, without dispersion, has the opposite sign to r²SCAN+rVV10.", "zero_point_term_to_add_eV": {"r²SCAN+rVV10": 0.06}}, {"quantity": "desorption energy of what leaves", "definition": "The energy of the products apart less that of the path's end. It includes the surface's relaxation afterwards, and no barrier to it was searched for.", "eV": {"r²SCAN+rVV10": 0.14, "CCSD(T) on a cluster": 0.26, "HSE06-D3(BJ)": 0.22, "rev-vdW-DF2": 0.09, "RPBE": -0.79, "ωB97M-V": 0.27}, "agreement": "The slab's 4 methods with dispersion agree on the sign, and span 0.18 eV, or 129% of r²SCAN+rVV10's value. RPBE, without dispersion, has the opposite sign to r²SCAN+rVV10.", "zero_point_term_to_add_eV": {"r²SCAN+rVV10": -0.03}}], "rate_constants": {"about": "log₁₀ of rates in s⁻¹ over one saddle at one site, by harmonic transition-state theory. Each takes its method's energies, and r²SCAN+rVV10's quantum vibrations of the atoms that the zero-point terms cover, with those under 50 cm⁻¹ raised to that. The spread is that of the methods with dispersion. It isn't the whole error, since tunnelling, other paths, anharmonic motion and the other atoms' entropy are left out. None is given where a barrier is too low for the theory, or from a molecule that the method binds by under 3kT. They haven't been checked against measurements, and aren't rates of growth or etching.", "tables": [{"of": "From the gas over the saddle. It's for a free site and an ideal gas at 1 Torr, and holds while adsorbed molecules mostly desorb again. None is given where they would mostly fill the site.", "rates": [{"celsius": 300, "log10_per_second": {"r²SCAN+rVV10": -7.2, "CCSD(T) on a cluster": -7.9, "HSE06-D3(BJ)": -6.4, "rev-vdW-DF2": -6.6, "RPBE": -13.9, "ωB97M-V": -7.2}, "spread_in_decades": 1.5}, {"celsius": 400, "log10_per_second": {"r²SCAN+rVV10": -5.6, "CCSD(T) on a cluster": -6.3, "HSE06-D3(BJ)": -5.0, "rev-vdW-DF2": -5.1, "RPBE": -11.4, "ωB97M-V": -5.6}, "spread_in_decades": 1.3}, {"celsius": 500, "log10_per_second": {"r²SCAN+rVV10": -4.4, "CCSD(T) on a cluster": -5.0, "HSE06-D3(BJ)": -3.9, "rev-vdW-DF2": -4.0, "RPBE": -9.5, "ωB97M-V": -4.5}, "spread_in_decades": 1.1}]}, {"of": "Backwards from the path's end over the saddle. The molecule can desorb instead, so this doesn't rank gases by how readily they react.", "rates": [{"celsius": 300, "log10_per_second": {"r²SCAN+rVV10": null, "CCSD(T) on a cluster": -2.5, "HSE06-D3(BJ)": 0.2, "rev-vdW-DF2": null, "RPBE": null, "ωB97M-V": -1.8}}, {"celsius": 400, "log10_per_second": {"r²SCAN+rVV10": null, "CCSD(T) on a cluster": -0.3, "HSE06-D3(BJ)": 2.1, "rev-vdW-DF2": null, "RPBE": null, "ωB97M-V": 0.4}}, {"celsius": 500, "log10_per_second": {"r²SCAN+rVV10": null, "CCSD(T) on a cluster": 1.4, "HSE06-D3(BJ)": null, "rev-vdW-DF2": null, "RPBE": null, "ωB97M-V": 2.0}}]}]}, "states": {"about": "All of these are r²SCAN+rVV10's, unless a key names another method. An atom's number is its place in the cell, and a bonded neighbour is any atom within about 1.3 times the sum of the covalent radii, which at a saddle can be a mere contact. Energies count from the surface before the step, with any arriving gas far away. An imaginary wavenumber is from DFT's curvature along a direction that the optimiser's model gave, so its size is a lower limit. Stiff vibrations are the harmonic ones above 1300 cm⁻¹, of the atoms around the reacting bonds alone. Bader's charges are left out where their basins were doubtful, and on a slab with covalent bonds between like atoms, where their signs can mislead. Löwdin's are on another scale, and are too positive by the electrons that their orbitals miss, as their mean shows. A slab's gap and edges are those of the whole thin slab at its k-points, surface states and underside included, so they aren't the material's own. Those points omit Γ, so they can overstate even the slab's gap, and serve only to compare states. Where a molecule has no bound empty level, its LUMO is a state of its box. The dipole is the whole cell's, and is positive where its positive end is on top.", "in_order": [{"state": "the surface before the step", "is": "a minimum", "lengths_Å": {"Ge11–Cl159": 2.15}, "bonded_neighbours_Å": {"Ge11": "Cl159 2.15, Ge23 2.45, Ge27 2.45, Ge12 2.52", "Cl159": "Ge11 2.15"}, "loewdin_charges_e": {"Ge11": 0.32, "Cl159": -0.19, "mean of all atoms": 0.03}, "gap_eV": {"r²SCAN+rVV10": 1.75, "HSE06-D3(BJ)": 2.15}, "band_edges_from_the_vacuum_eV": {"r²SCAN+rVV10": {"highest_filled": -6.6, "lowest_empty": -4.85}, "HSE06-D3(BJ)": {"highest_filled": -6.86, "lowest_empty": -4.71}}, "dipole_e_Å": -2.05}, {"state": "the arriving gas", "is": "a molecule of SiH₄", "lengths_Å": {"H162–Si161": 1.48}, "stiff_vibrations_per_cm": [2237, 2242, 2243, 2244], "bonded_neighbours_Å": {"Si161": "H164 1.48, H163 1.48, H162 1.48, H165 1.48", "H162": "Si161 1.48"}, "loewdin_charges_e": {"Si161": 0.56, "H162": -0.08, "mean of all atoms": 0.05}, "homo_lumo_gap_eV": {"r²SCAN+rVV10": 8.81, "HSE06-D3(BJ)": 9.0}}, {"state": "the path's start", "is": "a minimum", "energy_eV": -0.12, "lengths_Å": {"H162–Ge11": 3.44, "Si161–Cl159": 3.59, "H162–Si161": 1.48, "Ge11–Cl159": 2.16}, "stiff_vibrations_per_cm": [2228, 2235, 2239, 2248], "bonded_neighbours_Å": {"Ge11": "Cl159 2.16, Ge23 2.45, Ge27 2.46, Ge12 2.55", "Cl159": "Ge11 2.16", "Si161": "H165 1.48, H163 1.48, H162 1.48, H164 1.48", "H162": "Si161 1.48"}, "loewdin_charges_e": {"Ge11": 0.32, "Cl159": -0.19, "Si161": 0.55, "H162": -0.13, "mean of all atoms": 0.03}, "gap_eV": {"r²SCAN+rVV10": 1.74, "HSE06-D3(BJ)": 2.14}, "dipole_e_Å": -2.02}, {"state": "the saddle", "is": "a saddle", "energy_eV": 1.11, "lengths_Å": {"H162–Ge11": 1.68, "Si161–Cl159": 2.59, "H162–Si161": 1.68, "Ge11–Cl159": 2.77}, "angles_deg": {"Si161–H162–Ge11": 144, "Cl159–Ge11–H162": 69, "H162–Si161–Cl159": 74, "Ge11–Cl159–Si161": 73}, "imaginary_wavenumber_per_cm": 189, "stiff_vibrations_per_cm": [1676, 2163, 2284, 2319], "bonded_neighbours_Å": {"Ge11": "H162 1.68, Ge27 2.43, Ge23 2.43, Ge12 2.52, Cl159 2.77", "Cl159": "Si161 2.59, Ge11 2.77", "Si161": "H165 1.47, H164 1.47, H163 1.49, H162 1.68, Cl159 2.59", "H162": "Ge11 1.68, Si161 1.68"}, "loewdin_charges_e": {"Ge11": 0.28, "Cl159": -0.43, "Si161": 0.74, "H162": -0.09, "mean of all atoms": 0.03}, "gap_eV": {"r²SCAN+rVV10": 1.62, "HSE06-D3(BJ)": 2.04}, "dipole_e_Å": -1.77}, {"state": "the path's end", "is": "a minimum", "energy_eV": -0.38, "lengths_Å": {"H162–Ge11": 1.53, "Si161–Cl159": 2.08, "H162–Si161": 2.99, "Ge11–Cl159": 3.51}, "stiff_vibrations_per_cm": [2116, 2256, 2273, 2276], "bonded_neighbours_Å": {"Ge11": "H162 1.53, Ge23 2.44, Ge27 2.44, Ge12 2.49", "Cl159": "Si161 2.08", "Si161": "H164 1.48, H165 1.48, H163 1.48, Cl159 2.08", "H162": "Ge11 1.53"}, "loewdin_charges_e": {"Ge11": 0.13, "Cl159": -0.25, "Si161": 0.76, "H162": 0.0, "mean of all atoms": 0.03}, "gap_eV": {"r²SCAN+rVV10": 1.75, "HSE06-D3(BJ)": 2.15}, "dipole_e_Å": -1.69}, {"state": "the surface after the step", "is": "a minimum", "lengths_Å": {"H162–Ge11": 1.53}, "stiff_vibrations_per_cm": [2106], "bonded_neighbours_Å": {"Ge11": "H162 1.53, Ge23 2.44, Ge27 2.44, Ge12 2.50", "H162": "Ge11 1.53"}, "loewdin_charges_e": {"Ge11": 0.12, "H162": 0.03, "mean of all atoms": 0.03}, "gap_eV": {"r²SCAN+rVV10": 1.75, "HSE06-D3(BJ)": 2.15}, "band_edges_from_the_vacuum_eV": {"r²SCAN+rVV10": {"highest_filled": -6.54, "lowest_empty": -4.79}, "HSE06-D3(BJ)": {"highest_filled": -6.8, "lowest_empty": -4.65}}, "dipole_e_Å": -1.96}, {"state": "the leaving gas", "is": "a molecule of SiH₃Cl", "lengths_Å": {"Si161–Cl159": 2.05}, "stiff_vibrations_per_cm": [2248, 2255, 2257], "bonded_neighbours_Å": {"Cl159": "Si161 2.05", "Si161": "H163 1.48, H165 1.48, H164 1.48, Cl159 2.05"}, "loewdin_charges_e": {"Cl159": -0.26, "Si161": 0.8, "mean of all atoms": 0.06}, "homo_lumo_gap_eV": {"r²SCAN+rVV10": 7.31, "HSE06-D3(BJ)": 7.88}}]}, "structures": {"about": "Positions in Å of the reacting groups and the atoms that hold them, with the vacuum along +z. The slab is periodic in its plane, so two bonded atoms may be printed a cell apart. The minima and saddles are r²SCAN+rVV10's.", "the path's start": "Ge11 8.73 7.98 15.36; Ge12 11.28 7.99 15.36; Ge23 8.10 6.00 14.06; Ge27 8.10 10.00 14.10; Cl159 7.76 7.87 17.29; Si161 10.03 9.65 19.42; H162 9.98 9.87 17.95; H163 11.25 10.31 19.95; H164 8.83 10.24 20.05; H165 10.08 8.20 19.71", "the saddle": "Ge11 8.77 8.00 15.22; Ge12 11.29 8.00 15.31; Ge23 8.11 5.98 14.05; Ge27 8.11 10.02 14.04; Cl159 6.09 8.00 15.90; Si161 7.45 8.06 18.11; H162 8.58 8.05 16.88; H163 8.67 8.15 18.97; H164 6.67 9.29 18.32; H165 6.82 6.76 18.34", "the path's end": "Ge11 8.79 7.97 15.37; Ge12 11.28 7.99 15.30; Ge23 8.11 6.02 14.06; Ge27 8.12 9.97 14.15; Cl159 6.08 9.70 16.76; Si161 6.59 9.32 18.74; H162 8.38 7.87 16.84; H163 8.05 9.50 18.86; H164 5.84 10.29 19.57; H165 6.20 7.93 19.03"}, "run_times": ["relaxations with the learned potential PET-MAD and D3(BJ) (160 atoms): 22 s on 8 vCPUs (AMD EPYC).", "search for the step's paths with the learned potential PET-MAD and D3(BJ) (165 atoms): 3,523 s on 16 vCPUs (Intel Xeon).", "r²SCAN+rVV10 relaxation in our DFT code, with the learned potential PET-MAD choosing the steps, 3 runs (160 to 165 atoms): 173 to 216 s each on 16 vCPUs (AMD EPYC, Intel Xeon).", "r²SCAN+rVV10 single point in our DFT code, with a search for lower electronic states, 6 runs (160 to 165 atoms): 385 to 486 s each on 16 vCPUs (AMD EPYC).", "r²SCAN+rVV10 relaxation of a molecule in our DFT code, with the learned potential PET-MAD choosing the steps, 2 runs (5 atoms): 19 to 32 s each on 8 vCPUs (AMD EPYC).", "r²SCAN+rVV10 single point of a molecule in our DFT code, with a search for lower electronic states, 2 runs (5 atoms): 20 to 29 s each on 8 vCPUs (AMD EPYC).", "r²SCAN+rVV10 search for saddles and their ends in our DFT code, with the learned potential PET-MAD choosing the steps (165 atoms): 2,525 s on 16 vCPUs (AMD EPYC).", "rev-vdW-DF2 single point of a molecule in our DFT code, with a search for lower electronic states, 2 runs (5 atoms): 10 to 23 s each on 8 vCPUs (AMD EPYC).", "RPBE single point of a molecule in our DFT code, with a search for lower electronic states, 2 runs (5 atoms): 6 to 18 s each on 8 vCPUs (AMD EPYC).", "HSE06-D3(BJ) single point of a molecule in our DFT code, with a search for lower electronic states, 2 runs (5 atoms): 15 to 21 s each on 8 vCPUs (AMD EPYC, Intel Xeon).", "ωB97M-V single point of a molecule in our DFT code, with a search for lower electronic states, 2 runs (5 atoms): 37 to 88 s each on 8 vCPUs (AMD EPYC).", "rev-vdW-DF2 single point in our DFT code, with a search for lower electronic states (160 atoms): 282 s on 16 vCPUs (AMD EPYC).", "RPBE single point in our DFT code, with a search for lower electronic states (160 atoms): 252 s on 16 vCPUs (AMD EPYC).", "HSE06-D3(BJ) single point in our DFT code, with a search for lower electronic states (160 atoms): 41 s on one H200.", "ωB97M-V single point in our DFT code, with a search for lower electronic states (160 atoms): 140 s on one H200.", "rev-vdW-DF2 single points on 4 structures in our DFT code, with a search for lower electronic states (165 atoms): 1,177 s on 16 vCPUs (AMD EPYC).", "RPBE single points on 4 structures in our DFT code, with a search for lower electronic states (165 atoms): 1,058 s on 16 vCPUs (AMD EPYC).", "HSE06-D3(BJ) single points on 4 structures in our DFT code, with a search for lower electronic states (165 atoms): 159 s on one H200.", "ωB97M-V single points on 4 structures in our DFT code, with a search for lower electronic states (165 atoms): 521 s on one H200.", "r²SCAN+rVV10 force constants by finite differences in our DFT code, 5 runs (160 to 165 atoms): 1,117 to 2,962 s each on 16 vCPUs (AMD EPYC).", "r²SCAN+rVV10 force constants by finite differences in our DFT code, 2 runs (5 atoms): 48 to 91 s each on 8 vCPUs (AMD EPYC).", "single points of a molecule or a capped cluster in HSE06-D3(BJ), ωB97M-V, r²SCAN+rVV10, in a triple-zeta basis, in our DFT code, 7 runs (5 to 19 atoms): 3 to 34 s each on 8 vCPUs (AMD EPYC, Intel Xeon).", "CCSD(T) of a molecule or a capped cluster in a triple-zeta basis, with MP2 in a quadruple-zeta one, in our DFT code, 5 runs (14 to 19 atoms): 49 to 191 s each on 16 vCPUs (AMD EPYC).", "CCSD(T) of a molecule or a capped cluster in a triple-zeta basis, with MP2 in a quadruple-zeta one, in our DFT code, 2 runs (5 atoms): 4 to 9 s each on 8 vCPUs (AMD EPYC, Intel Xeon)."]}